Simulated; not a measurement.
{"formula": "Sm3TaO7", "space_group": "Cmcm", "property": "elastic stiffness", "method": {"name": "r²SCAN, from the stresses under strains of about 1% with the atoms relaxed, at 0 K", "program": "our DFT code", "known_error": "In our tests of r²SCAN on semiconductors and insulators without moments, the bulk modulus was typically 6% from the measured one (167 crystals), and the shear modulus 4%, mostly too high (57)."}, "notes": ["The constants are the independent ones, in Voigt's notation, with x along a and y in the plane of a and b.", "The first three moduli are a polycrystal's, as Hill's means of Reuss's and Voigt's bounds, and they give the sound speeds and the Debye temperature. The hydrostatic bulk modulus is a single crystal's, in the limit of zero pressure. The minimum conductivity is Cahill's estimate of what vibrations alone would carry in the same solid fully disordered, at high temperature, and isn't the crystal's.", "An elastically stable crystal can still have unstable vibrations.", "With 4f held in the core, any softening from those electrons' order or their response to a strain is left out. In our tests on 19 such crystals of trivalent lanthanides, eight of them elements, the bulk modulus was typically 4% from the measured one.", "The values leave out spin–orbit coupling.", "The remaining notes are on the crystal's structure and ground state.", "A measured crystal that otherwise matches it is reported with a distortion to a lower symmetry, which the calculated one lacks.", "Sm is calculated as trivalent, with its 4f electrons held in the core, so their moment and levels are left out. Its PAW file is pslibrary's, regenerated with an added f projector that was set by agreement with VASP.", "Sm's empty 4f level may really lie below the conduction band, and narrow the gap.", "The gap in r²SCAN is usually too narrow, unless a real 4f level lies inside it.", "With spin–orbit coupling a gap in r²SCAN is usually too narrow, so it needn't be nearer the real one than the gap without.", "The ground state's values with spin–orbit coupling are our DFT code's without it, plus the changes that VASP finds in r²SCAN, since our DFT code can't add it with our PAW files that hold 4f electrons in the core."], "caution": "The crystal's structure or ground state is in some doubt; see the notes after the results.", "structure": {"cell": {"a": 7.55, "b": 10.714, "c": 7.607}, "sites": [["Sm", "4a", 0, 0, 0], ["Sm", "8g", 0.2325, 0.2681, 0.25], ["Ta", "4b", 0, 0.5, 0], ["O", "4c", 0, 0.1355, 0.25], ["O", "4c", 0, 0.4393, 0.25], ["O", "4c", 0, 0.8705, 0.25], ["O", "16h", 0.1932, 0.3771, 0.5305]], "relaxed_in": "r²SCAN", "starting_structure": "a calculated one from the Materials Project"}, "values": {"bulk_modulus_GPa": 169, "shear_modulus_GPa": 91.6, "young_modulus_GPa": 233, "poisson_ratio": 0.27, "elastically_stable": true, "elastic_constants_GPa": {"C11": 251, "C12": 104, "C13": 108, "C22": 291, "C23": 122, "C33": 323, "C44": 108, "C55": 91.4, "C66": 84.1}, "density_g_per_cm3": 8.03, "hydrostatic_bulk_modulus_GPa": 168, "bulk_modulus_bounds_GPa": [168, 170], "shear_modulus_bounds_GPa": [91.1, 92.2], "universal_anisotropy_index": 0.07, "bulk_over_shear_modulus": 1.84, "young_moduli_along_x_y_z_GPa": [199, 227, 252], "linear_compressibilities_along_x_y_z_per_TPa": [2.54, 1.89, 1.54], "longitudinal_sound_speed_km_per_s": 6.02, "transverse_sound_speed_km_per_s": 3.38, "mean_sound_speed_km_per_s": 3.76, "debye_temperature_K": 464, "minimum_lattice_thermal_conductivity_W_per_m_K": 1.2}, "ground_state": {"method": "r²SCAN", "program": "our DFT code", "energy_above_hull_meV_per_atom": 0, "magnetic_order_without_4f_moments": "none"}, "notes_on_the_results": {"notes": ["The remaining notes are on the crystal's structure and ground state.", "The ground state's band edges weren't searched for again with spin–orbit coupling, so its gap with that may be too wide."]}, "run_times": {"this_property": ["Our DFT code, r²SCAN relaxation in a fixed cell for the elastic constants, 7 runs (22 atoms, 60 k-points): from 12 s (3 steps) to 19 s (5 steps) on 16 vCPUs (AMD EPYC), summing to 1.8 min."]}}